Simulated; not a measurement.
{"material": "amorphous Ta₆₂Nb₂₄La₁₄ oxide", "nominal_atomic_percent": {"La": 4.17, "Nb": 7.14, "O": 70.24, "Ta": 18.45}, "how_its_cells_were_made": "The learned potential PET-MAD-S 1.6 cooled 6 melts of about 101 atoms (starting temperature 4100 to 4400 K) at 89 to 96 K/ps, with its pressure corrected to DFT's, to 45% of their starting temperature, and then to 300 K in a few ps. VASP, in r²SCAN+rVV10 without spin, then relaxed each glass's atoms and volume at 0 K. Springs kept the hot anions from pairing. So fast a quench leaves more disorder than a real glass has, and the composition may really crystallise or unmix.", "cell": "Number 5 of 6. One cell's values scatter about the glass's.", "atoms_in_the_cell": {"La": 4, "Nb": 7, "O": 71, "Ta": 19}, "structure": {"method": "A learned potential's quench, last relaxed in r²SCAN+rVV10 by our DFT code.", "cubic_cell_side_angstrom": 11.051, "positions_angstrom": {"La": [[2.83, 7.53, 0.96], [1.52, 7.84, 4.78], [0.77, 3.42, 0.67], [8.93, 2.37, 6.23]], "Nb": [[5.85, 0.82, 4.05], [1.74, 1.58, 8.72], [5.7, 3.96, 5.8], [8.91, 10.26, 4.69], [2.7, 10.98, 2.62], [9.97, 8.54, 1.71], [4.91, 8.17, 3.63]], "O": [[1.59, 3.22, 2.91], [7.99, 0.45, 3.24], [3.58, 6.75, 3.36], [3.11, 9.18, 3.21], [7.31, 6.04, 10.4], [4.36, 3.63, 7.11], [9.08, 3.55, 10.75], [0.48, 7.88, 2.37], [7.76, 10.18, 1.19], [10.31, 8.52, 10.86], [9.01, 9.06, 3.23], [3.18, 0.98, 7.36], [1.07, 0.2, 3.18], [6.37, 1.29, 10.32], [5.23, 3.37, 0.37], [3.48, 3.77, 4.76], [4.29, 8.29, 5.54], [5.76, 6.22, 8.55], [6.46, 7.17, 3.21], [5.61, 10.05, 3.82], [5.04, 6.11, 0.46], [6.47, 8.21, 7.39], [10.45, 10.44, 1.21], [8.56, 7.19, 1.31], [2.21, 5.28, 1.43], [1.49, 8.14, 10.1], [4.65, 4.42, 2.7], [2.08, 9.92, 0.88], [0.27, 7.96, 7.24], [0.69, 0.96, 10.32], [9.23, 10.52, 6.85], [3.06, 1.35, 1.35], [3.53, 1.76, 9.76], [1.57, 1.68, 5.14], [9.01, 7.4, 8.62], [5.03, 8.33, 1.65], [5.53, 5.87, 5.68], [10.39, 3.46, 4.76], [10.33, 6.01, 10.38], [1.06, 5.86, 8.58], [10.69, 9.39, 5.15], [2.33, 10.53, 9.19], [5.0, 10.6, 0.16], [7.6, 9.23, 5.56], [8.69, 0.73, 10.62], [7.22, 3.92, 6.69], [6.6, 8.38, 10.74], [5.53, 1.57, 2.29], [3.91, 8.34, 8.28], [7.75, 2.38, 1.51], [9.53, 2.71, 8.37], [7.22, 5.06, 1.62], [10.83, 9.64, 8.91], [7.52, 9.7, 9.0], [7.51, 1.06, 8.01], [7.3, 0.56, 5.5], [2.01, 9.73, 6.45], [10.39, 1.93, 2.09], [5.22, 1.87, 5.61], [0.51, 0.73, 7.54], [3.76, 4.82, 9.5], [6.76, 3.65, 9.3], [10.26, 4.83, 1.78], [6.66, 3.18, 4.09], [1.5, 3.35, 9.48], [1.47, 5.65, 4.36], [1.92, 3.13, 7.14], [5.24, 10.51, 7.28], [3.74, 0.79, 4.1], [3.18, 6.08, 7.01], [10.02, 0.87, 4.72]], "Ta": [[2.43, 4.68, 8.15], [5.57, 4.86, 10.06], [8.14, 2.28, 9.47], [6.87, 10.49, 10.68], [4.79, 7.1, 6.96], [9.08, 5.25, 0.51], [11.02, 7.43, 9.14], [6.52, 7.07, 1.25], [7.1, 10.36, 7.12], [8.85, 0.92, 1.58], [4.57, 1.48, 0.15], [7.26, 7.59, 9.05], [2.69, 4.84, 3.25], [0.01, 9.95, 7.02], [3.37, 10.05, 7.7], [6.2, 3.53, 2.26], [0.66, 10.08, 10.68], [0.22, 2.15, 3.9], [3.24, 2.2, 5.8]]}}, "density": {"method": "The volume that VASP's r²SCAN+rVV10 gave after the learned potential's quench.", "known_error": "It was 4% from the measured density (root mean square) in 45 oxide glasses and dense films.", "g_per_cm3": 7.11}, "thermal_conductivity": {"method": "Calculated by the harmonic theory of Allen and Feldman, in r²SCAN+rVV10 without spin, by our plane-wave PAW DFT code. That relaxed the cell's atoms again at its volume, to 0.003 eV/Å, and found its force constants by perturbation theory, at 500 eV and Γ. They were interpolated to 4×4×4 wavevectors, with the long-ranged forces of the Born charges. A mode's diffusivity sums its couplings to the others by the heat flux, and we gave that sum's delta function a Gaussian's standard deviation of 1.1 meV, which is four spacings of the lower half of the modes. The modes have Bose–Einstein statistics, and the structure is frozen at every temperature. Anharmonicity, the long free paths of sound waves, any electrons' heat and a film's interfaces are left out.", "known_error": "It usually reads low, and it failed its check on films. For about 55 bulk oxide glasses at room temperature, it gave a median 0.8 of the measured value, and 0.65 to 1.1 for eight in ten. About a quarter of those were measured as diffusivities, which we multiplied by our own heat capacities. For 19 oxide and nitride films the median was 0.8 too, but that range was 0.5 to 1.6, and it predicted the changes between one laboratory's films no better than assuming none. In–Zn and In–Ga–Zn oxides read 0.45 to 0.75, and no oxide of Hf or Zr could be checked. Other temperatures are nearly unchecked, and the cold values can be much lower still, as Si₃N₄'s was at 100 K.", "at_300_k_w_per_m_k": 0.736, "along_x_y_and_z_at_300_k_w_per_m_k": [0.694, 0.794, 0.719], "by_temperature_w_per_m_k": {"100 K": 0.353, "150 K": 0.492, "200 K": 0.598, "250 K": 0.677, "300 K": 0.736, "400 K": 0.812, "500 K": 0.856, "600 K": 0.883}}, "dielectric_response": {"method": "Perturbation theory in r²SCAN+rVV10 by our DFT code, on a shifted 2×2×2 mesh, with the ions' part from the harmonic modes at Γ. One soft mode can dominate that part in a cell.", "known_error": "These weren't themselves checked against measurements. In 356 oxide cells both constants were a median 2% above those of a method in VASP, whose static constant erred by about 25% against measured oxides. That one was 1.6 to 1.8 times too high for five of nine films with much La or Zr, and only 0.4 to 0.6 of the four highest measured constants, those of Nb₂O₅, SrTa₂O₆, LaLuO₃ and a bismuth borate.", "electronic_dielectric_constant": 4.6, "static_dielectric_constant": 23.3, "mean_born_charges_e": {"La": 4.42, "Nb": 6.03, "O": -2.51, "Ta": 6.23}}, "run_times": ["r²SCAN+rVV10 relaxation, perturbation theory with a field and Allen–Feldman sums in our DFT code (101 atoms): 601 s on 16 vCPUs (AMD EPYC)."]}